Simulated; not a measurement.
{"formula": "RbTbSe2", "space_group": "R-3m", "property": "the gap in a hybrid made for molecules, with unscreened exchange at long range", "method": {"name": "a long-range corrected hybrid, starting from the crystal as relaxed in r²SCAN+rVV10", "program": "dft", "settings": {"hybrid": "LC-wPBE"}, "run_in": "LC-ωPBE", "as_run": ["The DFT code calculated the crystal as relaxed in r²SCAN+rVV10, with no atom moved, in LC-ωPBE, which has no exact exchange at short range and 100% at long range, on PBE."], "in_general": "CAM-B3LYP (Yanai et al., 2004) and LC-ωPBE (Vydrov and Scuseria, 2006) lack a crystal's screening. Spin–orbit coupling and zero-point motion are left out. Allowing for those, in our tests CAM-B3LYP's gaps were 1 to 3 eV too wide in semiconductors and main-group oxides, and LC-ωPBE's 4 to 5, reaching 5 and 7 with partly filled d shells. CAM-B3LYP was within about 1 eV in alkali halides and alkaline-earth fluorides. The DFT code gives the levels and the moments. Our own scripts find the band edges, taking levels between the k-mesh's points from a like hybrid of shorter range.", "caveats": ["The 4f electrons of Tb are held in the core, so these bands lack their levels, some of which may really lie inside a gap.", "Our PAW files hold the 4f electrons of Tb in the core, as those of a trivalent ion, so its 4f moments and levels are left out unless a method treats that shell by name."]}, "notes": ["The DFT code calculated the crystal as relaxed in r²SCAN+rVV10, with no atom moved, in LC-ωPBE, which has no exact exchange at short range and 100% at long range, on PBE.", "The 4f electrons of Tb are held in the core, so these bands lack their levels, some of which may really lie inside a gap."], "structure": {"cell": {"a": 4.207, "c": 23.691}, "sites": [["Rb", "3a", 0, 0, 0], ["Tb", "3b", 0, 0, 0.5], ["Se", "6c", 0, 0, 0.2327]], "relaxed_in": "r²SCAN+rVV10", "starting_structure": "a measured one from the Crystallography Open Database"}, "values": {"band_gap_by_LC-ωPBE_in_eV": 7.3}, "notes_on_the_results": {"notes": ["Band gap (LC-ωPBE): 7.30 eV, indirect, from Γ to the zone-boundary point k = (0, 0.5, 1). The least direct gap is 8.36 eV, at the zone-boundary point k = (0, 0.5, 1). r²SCAN+rVV10's own gap is 2.21 eV, and its least direct gap is 2.95 eV. Here k is in the reciprocal axes of the conventional cell."]}, "run_times": {"this_calculation": ["LC-ωPBE single point (4 atoms, 100 k-points): 11 s on 16 vCPUs (AMD EPYC).", "The DFT code, double-range-separated hybrid single point with band energies (4 atoms, 100 k-points, bands at 2 k-points): 57 s on 16 vCPUs (Intel Xeon).", "Together these used 18 vCPU-minutes."]}}